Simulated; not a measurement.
{"material": "amorphous Ge₇Se₆₈S₂₅", "nominal_atomic_percent": {"Ge": 7.0, "S": 25.0, "Se": 68.0}, "how_its_cells_were_made": "A learned potential (a NEP) cooled 6 melts of about 100 atoms (starting temperature 1200 K) at 0.7 K/ps, under 0.3 GPa, and another, PET-MAD, annealed them. VASP, in r²SCAN+rVV10 without spin, then relaxed each glass's atoms and volume at 0 K. The melts were cooled under a load, which was chosen to bring six trial glasses near their measured densities. So fast a quench leaves more disorder than a real glass has, and the composition may really crystallise or unmix.", "cell": "Number 3 of 6. One cell's values scatter about the glass's.", "atoms_in_the_cell": {"Ge": 7, "S": 25, "Se": 68}, "structure": {"method": "A learned potential's quench, last relaxed in r²SCAN+rVV10 by our DFT code.", "cubic_cell_side_angstrom": 14.438, "positions_angstrom": {"Ge": [[6.2, 0.49, 4.04], [7.38, 13.72, 1.69], [2.52, 9.47, 2.13], [7.68, 14.1, 8.52], [13.33, 8.44, 8.32], [6.53, 13.04, 13.0], [5.12, 9.17, 3.43]], "S": [[9.71, 7.44, 0.37], [11.52, 8.52, 9.67], [7.98, 13.58, 3.84], [0.77, 5.62, 2.41], [14.32, 6.09, 10.33], [4.94, 14.32, 5.78], [8.14, 10.71, 8.01], [5.99, 9.52, 5.49], [3.4, 7.77, 3.31], [0.42, 9.74, 2.9], [4.52, 14.04, 13.08], [10.74, 11.77, 5.03], [10.11, 8.21, 8.22], [12.22, 10.88, 12.63], [13.02, 6.73, 6.89], [2.19, 11.35, 5.58], [13.89, 10.31, 1.18], [14.18, 12.97, 3.7], [4.12, 10.97, 2.54], [9.01, 4.16, 13.5], [8.36, 1.28, 7.12], [5.34, 0.14, 2.01], [11.81, 1.12, 3.22], [9.92, 3.9, 11.67], [12.03, 1.0, 8.13]], "Se": [[9.98, 10.36, 12.62], [4.09, 6.55, 11.56], [2.62, 12.79, 9.98], [9.24, 6.17, 8.46], [10.08, 11.7, 8.3], [7.8, 0.64, 12.85], [2.32, 9.2, 14.2], [13.39, 12.36, 9.64], [8.96, 0.58, 0.51], [1.63, 5.24, 6.92], [8.54, 2.81, 8.71], [11.49, 6.22, 0.71], [6.16, 5.84, 12.53], [6.88, 12.35, 7.12], [4.83, 10.29, 11.7], [6.77, 11.55, 11.15], [13.39, 10.25, 6.76], [2.83, 1.61, 9.59], [1.69, 5.43, 0.39], [7.06, 6.6, 9.24], [0.99, 11.33, 7.43], [11.21, 8.8, 3.42], [9.8, 9.83, 5.05], [4.69, 8.53, 6.97], [0.01, 8.66, 14.27], [4.83, 3.36, 2.82], [9.38, 13.24, 9.96], [6.98, 6.38, 3.25], [3.48, 5.25, 9.75], [1.76, 13.29, 4.58], [3.44, 10.59, 9.85], [12.95, 2.96, 2.85], [10.26, 10.27, 1.81], [10.76, 1.83, 11.64], [9.8, 8.07, 12.64], [6.99, 8.47, 2.16], [11.01, 12.23, 2.76], [10.44, 5.97, 4.49], [12.98, 2.77, 8.97], [6.14, 0.6, 10.09], [0.71, 8.09, 9.83], [0.51, 7.11, 5.92], [0.01, 4.47, 13.5], [5.62, 6.42, 7.36], [3.97, 1.96, 6.03], [10.71, 3.85, 5.63], [12.05, 13.07, 12.61], [0.26, 0.46, 0.03], [1.52, 3.91, 3.6], [10.44, 4.03, 0.68], [0.65, 12.89, 11.24], [12.79, 14.36, 4.78], [8.32, 6.62, 5.17], [13.03, 2.2, 11.28], [3.04, 12.46, 13.67], [7.14, 11.73, 0.43], [12.56, 13.98, 0.29], [5.63, 5.57, 0.31], [6.31, 2.87, 9.39], [2.13, 1.4, 7.33], [3.07, 4.87, 5.15], [6.74, 2.83, 4.13], [13.63, 13.91, 7.88], [1.89, 3.58, 10.39], [13.26, 6.11, 12.3], [12.94, 3.83, 5.09], [1.9, 13.49, 0.99], [5.38, 3.18, 0.59]]}}, "density": {"method": "The volume that VASP's r²SCAN+rVV10 gave after the learned potential's quench.", "known_error": "It was about 4% under the measured density in 32 chalcogenide glasses and films.", "g_per_cm3": 3.69}, "thermal_conductivity": {"method": "Calculated by the harmonic theory of Allen and Feldman, in r²SCAN+rVV10 without spin, by our plane-wave PAW DFT code. That relaxed the cell's atoms again at its volume, to 0.003 eV/Å, and found its force constants by perturbation theory, at 300 eV and Γ. They were interpolated to 4×4×4 wavevectors, with the long-ranged forces of the Born charges. A mode's diffusivity sums its couplings to the others by the heat flux, and we gave that sum's delta function a Gaussian's standard deviation of 0.41 meV, which is four spacings of the lower half of the modes. The modes have Bose–Einstein statistics, and the structure is frozen at every temperature. Anharmonicity, the long free paths of sound waves, any electrons' heat and a film's interfaces are left out.", "known_error": "It usually reads low, and it failed its check on changes. For about 35 chalcogenide glasses and films at room temperature, it gave a median of about 0.75 of the measured value, and 0.6 to 1.15 for eight in ten. Most bulk selenides read about 0.7, as did Ge₂Sb₂Te₅, the best-measured film, while one laboratory's films and two Te-rich glasses mostly read high. It followed the changes among bulk Ge–Ga–Se glasses, but among like tellurides it did worse than assuming none. Other temperatures are unchecked, and many such glasses soften or crystallise below 600 K.", "cautions": ["Some of these results are doubtful; see the notes after them."], "at_300_k_w_per_m_k": 0.119, "along_x_y_and_z_at_300_k_w_per_m_k": [0.112, 0.109, 0.135], "by_temperature_w_per_m_k": {"100 K": 0.111, "150 K": 0.115, "200 K": 0.117, "250 K": 0.118, "300 K": 0.119, "400 K": 0.119, "500 K": 0.119, "600 K": 0.12}, "notes_on_the_results": {"cautions": ["In this cell, some interpolated modes away from Γ are imaginary, and are left out."]}}, "dielectric_response": {"method": "Perturbation theory in r²SCAN+rVV10 by our DFT code, on one shifted k-point, with the ions' part from the harmonic modes at Γ. One soft mode can dominate that part in a cell.", "known_error": "These weren't checked against measurements, and defect levels in a quenched cell's gap can inflate them. In 99 chalcogenide cells the electronic constant was a median 6% above that of a method in VASP, and the static one 9%.", "electronic_dielectric_constant": 6.17, "static_dielectric_constant": 7.14, "mean_born_charges_e": {"Ge": 2.4, "S": -0.63, "Se": -0.02}}, "run_times": ["r²SCAN+rVV10 relaxation, perturbation theory with a field and Allen–Feldman sums in our DFT code (100 atoms): 1,111 s on 16 vCPUs (AMD EPYC)."]}